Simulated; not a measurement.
{"formula": "CsRbBeBr4", "space_group": "P2_1/m", "property": "effective masses", "method": {"name": "r²SCAN+rVV10 without spin–orbit coupling or phonons, as the bare bands' conductivity masses, averaged over each edge's carriers at 300 K", "program": "The DFT code and BoltzTraP2 26.3.1", "known_error": "In our tests against HSE06 with spin–orbit coupling, r²SCAN's mean masses were 8% off for the electrons of 12 semiconductors and 13% off for the holes of nine, which were mostly too light."}, "notes": ["A carrier's mass is the harmonic mean over directions.", "The distance to the next band is the least at one k-point, among the states within 0.1 eV of the edge.", "Coordinates of k are in the reciprocal axes of the conventional cell.", "The remaining notes are on the crystal's structure and ground state.", "The gap of a halide in r²SCAN+rVV10 is typically 25 to 35% too narrow, by our tests."], "caution": "Some of these results are doubtful; see the notes after them.", "structure": {"cell": {"a": 6.754, "b": 7.289, "c": 10.069, "beta": 111.17}, "sites": [["Cs", "2e", 0.1415, 0.25, 0.3931], ["Rb", "2e", 0.2978, 0.25, 0.9725], ["Be", "2e", 0.6546, 0.25, 0.7755], ["Br", "2e", 0.8242, 0.25, 0.0118], ["Br", "2e", 0.8785, 0.25, 0.6643], ["Br", "4f", 0.4556, 0.0046, 0.7199]], "relaxed_in": "r²SCAN+rVV10", "starting_structure": "a calculated one from the Alexandria database"}, "values": {"electron_mass_mₑ": 0.35, "electron_masses_by_direction_mₑ": {"along [10−1]": 0.34, "at 25° from [101]": 0.35, "along b": 0.36}, "electron_density_of_states_mass_mₑ": 0.34, "effective_density_of_conduction_states_at_300_K_per_cm3": 5.1e+18, "conduction_bottom_at": "Γ", "distance_to_the_next_conduction_band_eV": 1.0, "hole_mass_mₑ": 1.8, "hole_masses_by_direction_mₑ": {"along b": 0.64, "at 2° from a": 11, "at 2° from the normal to the ab plane": 47}, "hole_density_of_states_mass_mₑ": 5.4, "effective_density_of_valence_states_at_300_K_per_cm3": 3.1e+20, "valence_top_at": "zone-boundary point k = (0.5, 0, 0)", "distance_to_the_next_valence_band_eV": 0.0}, "ground_state": {"method": "r²SCAN+rVV10", "program": "dft", "energy_above_hull_meV_per_atom": 0, "magnetic_order": "none"}, "notes_on_the_results": {"notes": ["With spin–orbit coupling the valence top is at Γ, so the holes' masses may differ from these."]}, "run_times": {"this_property": ["r²SCAN+rVV10 single point with band energies, 6 runs (14 atoms, 24 k-points): from 8 s (bands at 42 k-points) to 36 s (bands at 320 k-points) on 16 vCPUs (Intel Xeon), summing to 2.1 min.", "r²SCAN+rVV10 single point with band energies (14 atoms, 24 k-points, bands at 1 k-point): 7 s on 4 vCPUs (AMD EPYC).", "BoltzTraP2, band interpolation and Boltzmann transport (14 atoms, 9 bands, 558 irreducible k-points): 18 s on 4 vCPUs (AMD EPYC).", "Together these used 35 vCPU-minutes."]}}